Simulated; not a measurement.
{"fragment": "OOH", "formula": "HO2", "covered_by": "O*, 12 in the cell, or 11.9 a nm²", "face": "Rh(111)", "about": "Part of a network of reactions for the thermal atomic layer deposition of Rh on itself. The slab was cut from the crystal at rev-vdW-DF2's lattice (a = 3.811 Å), and is 6.6 Å thick, with its lowest 50% of atoms held. In rev-vdW-DF2's tests of this slab with Cl, CO and an adatom, a finer k-mesh than the energies' moved an energy of adsorption by up to 0.01 eV (0.6%), a wider cell (where the site was the same) by 0.04 eV (2.1%), and more held layers by 0.06 eV (3.0%), where the percentages are of those energies' mean size. The clean slab has no moment in rev-vdW-DF2, but r²SCAN+rVV10 has a magnetic state that is 3 meV an atom lower, which isn't used.", "method": "Plane-wave PAW DFT in our DFT code. rev-vdW-DF2 made the structures and vibrations, from starts that learned potentials proposed, and r²SCAN+rVV10, optB88-vdW and RPBE are single points on those structures. optB88-vdW is close kin to rev-vdW-DF2, so their agreement shows little. RPBE has no dispersion, so it binds large fragments too weakly, to the slab and to each other. A star marks what is adsorbed. Energies are electronic, with no zero-point energy unless they say so. PET-MAD ran with D3 dispersion. The slab is Rh64, with its lowest 32 atoms held, in a cell of 1.01 nm² by 22.5 Å, with a dipole correction. Its k-mesh is 2×2 shifted for structures and 3×3 shifted for energies, which are extrapolated from a Gaussian smearing of 0.2 eV. Each energy had a search for lower electronic states. rev-vdW-DF2's also tested for a magnet, and the other methods have spin only where it found one. In a bond or a structure the slab's atoms are marked (s) and the layer's (l), and z is from the slab's highest atom under the layer alone. Atoms count as bonded within 1.22 times the sum of their covalent radii plus 0.1 Å, and hollows of different stacking aren't told apart. Wavenumbers are with the slab held still, so by the reduced mass the stretch of a bond to one of its atoms is too low, by up to about half where that atom is much the lighter. The layer is held still too, so the stretch of a heavy atom's bond to one of its light atoms can be several times too low. The layer's copies are spectators, and whatever the equation names is added to them. Every structure has that same count, which stay whole on the slab but are arranged anew, and its energy is taken against the layer alone, as its own search arranged it, which needn't be the lowest way. What is added can squeeze the spectators into the rest of a small cell, which can cost more than on a wide face at this coverage. Only a metal atom that is added, bare or in a complex, may bond to spectators, and not if one of its ligands is their like. Any other bond to one counts as another species, and so as another step. Whether such a layer would form, or last at a process's temperature, isn't tested here.", "the_layer_alone_in_rev-vdW-DF2": {"copies_by_their_bonds": {"O to 3 Rh": 12}}, "known_errors": ["Against 9 binding energies of H, O and small molecules on Ru, Rh and Ir, derived from measurements, the mean absolute error was 0.33 eV (29% of the mean size) in rev-vdW-DF2, 0.49 (43%) in r²SCAN+rVV10, 0.33 (29%) in optB88-vdW and 0.29 (25%) in RPBE. In rev-vdW-DF2, all of them were too strong. RPBE's error is mostly that of NH₃ and two alkanes, which it binds too weakly or not at all. In rev-vdW-DF2, 7 differences between them of over 0.2 eV (0.61 on average) were 25% off, and 100% had the right sign. So rev-vdW-DF2 missed our pass mark (0.2 eV and 25%, with differences under 50% off and 85% right in sign). Trends between faces are barely tested. No measured case had a halogen, a precursor or a large ligand, or was on Mo or a compound.", "That check is of clean faces. Among spectators only two values were checked, water's binding among O on Ru and CO's barrier to burning among O on Rh (with 0.44 of a layer, against the measured 0.5), and the mean absolute error was 0.18 eV (20% of the mean size) in rev-vdW-DF2, 0.33 (37%) in r²SCAN+rVV10, 0.18 (21%) in optB88-vdW and 0.27 (30%) in RPBE. These are too few for a pass.", "A lower arrangement may exist. A fragment that is no step's reactant has seldom had such a start.", "Of 161 random states and tops on covered faces, a search twice as long from another seed found one lower by over 0.1 eV for 29 (18%), by 1.12 eV at most, and only a higher one for 25. It found one for 1 of the 2 that had none.", "In 14 random cases with no spin in the narrower cells, VASP's r²SCAN+rVV10 gave the saddles' heights over their two ends within 0.008 eV of this program's on average (1.0% of their mean size), and 0.04 eV at worst."], "search": "The learned potential PET-MAD relaxed 72 starts, and then 32 changes to the lowest. One more had DFT's state on the clean face, held while the spectators settled. Another learned potential relaxed the lowest again. DFT relaxed 6 of the proposed structures.", "reaction": "2 H2O(g) → OOH* + 1.5 H2(g)", "its_energy_eV": {"covered": {"rev-vdW-DF2": 3.93, "r²SCAN+rVV10": 3.92, "optB88-vdW": 3.8, "RPBE": 4.6, "range": "0.80 eV, 20% of their mean size (0.13 eV without RPBE)", "signs": "agree"}, "clean": {"rev-vdW-DF2": 3.07, "r²SCAN+rVV10": 3.22, "optB88-vdW": 2.96, "RPBE": 3.69}}, "rise_from_the_clean_face_eV": {"rev-vdW-DF2": 0.86, "r²SCAN+rVV10": 0.69, "optB88-vdW": 0.84, "RPBE": 0.91, "range": "0.22 eV, 27% of their mean size (0.17 eV without RPBE)", "signs": "agree"}, "in_rev-vdW-DF2": {"bonded": "O to 2 Rh", "bonded_on_the_clean_face": "O to 3 Rh", "bonds_to_the_slab_Å": {"O1–Rh(s)": [2.08, 2.1]}, "own_bonds_Å": {"O1–O2": 1.46, "O2–H3": 0.98}, "bader_charge_e": -0.34, "bader_charges_e": {"O1": -0.4, "O2": -0.51, "H3": 0.57}, "work_function_eV": {"the_layer_alone": 6.73, "with_it": 6.04}, "wavenumbers_cm-1": "95 122 148 232 367 407 720 1296 3565", "to_the_nearest_spectators_Å": ["O1–O(l) 2.75", "O1–O(l) 2.85", "O2–O(l) 3.04"], "structure_Å": "O1 0.00 0.00 1.58; O2 0.99 -0.55 2.50; H3 0.79 -0.02 3.29; Rh(s) -0.41 -1.25 -0.06; Rh(s) 0.84 1.01 -0.03; O(l) -1.77 -2.04 1.10; O(l) 2.15 1.83 1.19; O(l) 3.33 -1.95 1.16"}, "doubts": ["Some of these results are doubtful; see the notes after them."], "notes_on_the_results": {"doubts": ["In rev-vdW-DF2 1 of 6 starts of OOH* didn't stay as they were. The lowest of those became OH* + O*, 1.38 eV below the given state, which may be short-lived.", "OOH* on the clean face has no bond to the surface, but a Bader charge of -0.66 e in rev-vdW-DF2. The energy of such a transfer of charge depends on the cell's area, and these functionals tend to overstate it.", "In rev-vdW-DF2 3 of 4 starts of OOH* on the clean face didn't stay as they were. The lowest of those became OH* + O*, 2.87 eV below the given state, which may be short-lived."]}, "run_times": ["a search for a fragment's layers with the learned potential PET-MAD (84 atoms): 712 s on 16 vCPUs (AMD EPYC).", "anneals by molecular dynamics, and relaxations with a learned potential, and not DFT (76 atoms): 110 s on one shared H100.", "relaxations with a learned potential, and not DFT, 2 runs (76 to 79 atoms): 1 s each on one shared H100.", "rev-vdW-DF2 relaxation of a slab in our DFT code, 11 runs (76 to 79 atoms): 27 to 317 s each on 16 vCPUs (AMD EPYC, Intel Xeon).", "rev-vdW-DF2 single point on a slab in our DFT code, with a search for lower electronic states, 3 runs (76 to 79 atoms): 16 to 755 s each on 16 vCPUs (AMD EPYC, Intel Xeon).", "a search for a fragment's poses with the learned potential PET-MAD (67 atoms): 248 s on 16 vCPUs (AMD EPYC).", "a search for a fragment's poses among spectators with the learned potential PET-MAD (79 atoms): 213 s on 16 vCPUs (Intel Xeon).", "a search for spectators' places around a held fragment with the learned potential PET-MAD (79 atoms): 68 s on 16 vCPUs (AMD EPYC).", "r²SCAN+rVV10 single point on a slab in our DFT code, with a search for lower electronic states, 2 runs (76 to 79 atoms): 114 to 213 s each on 16 vCPUs (AMD EPYC, Intel Xeon).", "optB88-vdW single point on a slab in our DFT code, with a search for lower electronic states, 2 runs (76 to 79 atoms): 37 to 71 s each on 16 vCPUs (AMD EPYC, Intel Xeon).", "RPBE single point on a slab in our DFT code, with a search for lower electronic states, 2 runs (76 to 79 atoms): 30 to 51 s each on 16 vCPUs (AMD EPYC).", "rev-vdW-DF2 force constants of an adsorbate by finite differences in our DFT code (79 atoms): 401 s on 16 vCPUs (Intel Xeon)."]}